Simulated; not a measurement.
{"formula": "Sr6AuSn2", "space_group": "P2_1/c", "property": "electric field gradients and quadrupole couplings", "method": {"name": "r²SCAN", "program": "dft", "known_error": "In our tests on 74 crystals, none a known magnet or with a U, 83 quadrupole couplings lay typically 10% from the measured ones, but small ones can be far off, and in four salts with nearly degenerate d orbitals Fe's Mössbauer splittings were mostly 1.6 to 3 times too large."}, "notes": ["The gradients are for atoms at rest. Vzz is the tensor's principal value of largest size. A coupling is the size of eQVzz/h, for the isotope's tabulated quadrupole moment Q (Stone, IAEA, INDC(NDS)-0833, 2021). A site's number counts its element's sites in the structure's order. The gradients are calculated with harder PAW data than usual, which can change the gradients at elements other than Au by about a tenth.", "Spin–orbit coupling is left out, which can move the gradients at and beside Au and Sn. In our tests it moved some heavy elements' by next to nothing, and Bi's in Bi₂Se₃ by over half.", "The gradients are those of the magnetic state, whose order, uneven filling of the orbitals or slight distortion can give a site a gradient or an asymmetry that the structure's symmetry forbids. Where it makes a site's atoms differ, the largest is given. An NQR line leaves out the hyperfine field of that order, which would split it.", "The remaining notes are on the crystal's structure and ground state.", "r²SCAN can give a metal moments that are too large, or that the real one lacks, and can choose the wrong order."], "caution": "Some of these results are doubtful; see the notes after them.", "values": {"sites": {"Sr1": {"Vzz_1e21_V_per_m2": 4.51, "asymmetry": 0.13, "isotope": "87Sr", "quadrupole_coupling_size_MHz": 33.2, "highest_NQR_line_MHz": 5.53}, "Sr2": {"Vzz_1e21_V_per_m2": null}, "Sr3": {"Vzz_1e21_V_per_m2": -5.61, "asymmetry": 0.4, "isotope": "87Sr", "quadrupole_coupling_size_MHz": 41.4, "highest_NQR_line_MHz": 6.81}, "Sn": {"Vzz_1e21_V_per_m2": -8.57, "asymmetry": 0.43}}}, "structure": {"cell": {"a": 7.53, "b": 9.001, "c": 13.063, "beta": 124.03}, "sites": [["Sr", "4e", 0.0917, 0.1824, 0.4366], ["Sr", "4e", 0.2815, 0.6709, 0.4374], ["Sr", "4e", 0.3935, 0.0362, 0.2624], ["Au", "2a", 0, 0, 0], ["Sn", "4e", 0.1957, 0.1172, 0.744]], "relaxed_in": "r²SCAN", "starting_structure": "a calculated one from the Alexandria database"}, "ground_state": {"method": "r²SCAN", "program": "dft", "energy_above_hull_meV_per_atom": 106, "magnetic_order": "ferromagnetic", "kind_of_order_is_decided_in_this_method": false}, "notes_on_the_results": {"notes": ["In 10²¹ V/m², Vzz comes out as +1.88 (asymmetry 0.41) at Sr2. That isn't given as a value, since it changes much with the k-points.", "At Au, a coarser mesh of k-points changes the gradient by 24%.", "By Löwdin's projections, Au's d orbitals hold 9.69 electrons, and dxy + dx²−y² − (dxz + dyz)/2 − dz² is +0.02, with z along the axis of Vzz. These counts move charge from anions to cations, so they compare only between sites with like neighbours, and to about 0.03 electron. A positive imbalance makes Vzz more positive, but uneven p orbitals, which aren't counted, often outweigh it.", "At Sr1, Sr3 and Sn, a coarser mesh of k-points may change the gradient by up to a quarter, or by 0.04 × 10²¹ V/m² where it is small.", "The remaining notes are on the crystal's structure and ground state.", "The magnetic order is undecided, since a rougher run with opposed spins, which are slight within the atomic spheres, ended near or below parallel spins and wasn't followed up."]}, "run_times": {"this_property": ["r²SCAN single point with electric field gradients (18 atoms, 280 k-points, spin-polarised, 800 eV cutoff): 60 min on 16 vCPUs (Intel Xeon).", "r²SCAN single point with electric field gradients (18 atoms, 120 k-points, spin-polarised, 800 eV cutoff): 27 min on 32 vCPUs (Intel Xeon).", "r²SCAN single point (18 atoms, 120 k-points, spin-polarised): 39 min on 16 vCPUs (Intel Xeon).", "Together these used 41 vCPU-hours."]}}